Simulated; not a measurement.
{"formula": "Zn2TeSe", "space_group": "I-42d", "property": "electronic permittivity and Born charges", "method": {"name": "HSE06 perturbation theory, with the ions held, on the structure from r²SCAN+rVV10", "program": "dft", "known_error": "In our tests of HSE06 on 19 crystals without moments, the electronic permittivity was typically 2% from the measured one, and at worst 35% too low."}, "notes": ["The indices and the reflectance, at normal incidence, hold well below the gap and above the vibrations, and the polarisability is by Clausius and Mossotti's relation. A single permittivity is a mean over directions, and the single index and the reflectance follow from the mean electronic permittivity. The principal indices are listed lowest first, and the birefringence is their spread.", "Tensors have x along a and y in the plane of a and b, and a Born tensor is that of the atom at its site's listed position, with a row for each direction of the field.", "The structure's stability wasn't tested in HSE06.", "The values leave out spin–orbit coupling.", "The remaining notes are on the crystal's structure and ground state.", "The gap in r²SCAN+rVV10 is typically 20 to 30% too narrow, by our tests.", "With spin–orbit coupling a gap in r²SCAN+rVV10 is usually too narrow, so it needn't be nearer the real one than the gap without."], "caution": "The crystal's structure or ground state is in some doubt; see the notes after the results.", "values": {"electronic_permittivity": 6.75, "refractive_index": 2.6, "principal_refractive_indices": [2.595, 2.595, 2.603], "birefringence": 0.008, "reflectance_below_the_gap": 0.197, "electronic_polarisability_Å3_per_formula_unit": 15.8, "electronic_permittivity_tensor": [[6.73, 0, 0], [0, 6.73, 0], [0, 0, 6.78]], "born_charges_e": [{"site": "Zn", "mean": 2.05, "tensor": [[2.05, 0, 0], [0, 2.04, -0.04], [0, 0.01, 2.04]]}, {"site": "Te", "mean": -1.83, "tensor": [[-1.87, 0.04, 0], [-0.04, -1.87, 0], [0, 0, -1.75]]}, {"site": "Se", "mean": -2.26, "tensor": [[-2.23, -0.06, 0], [0.06, -2.23, 0], [0, 0, -2.33]]}]}, "structure": {"cell": {"a": 5.86, "c": 11.714}, "sites": [["Zn", "8d", 0.2739, 0.25, 0.125], ["Te", "4a", 0, 0, 0], ["Se", "4b", 0, 0, 0.5]], "relaxed_in": "r²SCAN+rVV10", "starting_structure": "a calculated one from the Alexandria database"}, "ground_state": {"method": "r²SCAN+rVV10", "program": "dft", "energy_above_hull_meV_per_atom": 14, "magnetic_order": "none"}, "notes_on_the_results": {"notes": ["The remaining notes are on the crystal's structure and ground state.", "Learned potentials relaxed some other structures of this formula and put them higher, and DFT didn't calculate them, so one may still be lower."]}, "run_times": {"this_property": ["HSE06 single point (8 atoms, 3×3×3 k-mesh): 54 s on 16 vCPUs (Intel Xeon).", "HSE06 DFPT permittivity and Born charges with their ground state (8 atoms, 3×3×3 k-mesh, 6×6×6 k-mesh for the field's response in a reduced basis, 2×2×2 k-mesh for the exact exchange in that response): 4.5 min on 32 vCPUs (Intel Xeon).", "Together these used 2.7 vCPU-hours."]}}